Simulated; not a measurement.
{"formula": "Cu4Zr7S16", "space_group": "R3m", "property": "point defect", "of": {"defect": "F on S's site", "site": ["S", "9b", 0.1678, 0.8322, 0.2642]}, "method": {"name": "HSE06 supercell at one k-point, with the atoms held where r²SCAN left them after a search in PBEsol, and corrected for its size", "program": "VASP 6.6.1, with our DFT code for the band gap and the permittivities, and pydefect 0.10.1 for the correction"}, "notes": ["Only the nearest neighbours are listed, so longer bonds may be left out.", "A shallow level's depth isn't the hybrid's own, since the model takes its mass and permittivity from the study in r²SCAN.", "The remaining notes are on the crystal's structure and ground state.", "r²SCAN puts Cu's and Ag's filled d levels too high, so such a compound's gap is typically 0.6 to 1.1 eV too narrow, and can close."], "caution": "Some of these results are doubtful; see the notes after them.", "values": {"host_band_gap_eV": 1.09, "stable_charges": [1, 0], "transition_levels": [{"charges": "+1/0", "above_valence_band_eV": 1.09, "below_conduction_band_eV": 0.0, "kind": "shallow donor"}]}, "structure": {"cell": {"a": 7.424, "c": 35.788}, "sites": [["Cu", "3a", 0, 0, 0], ["Cu", "3a", 0, 0, 0.119], ["Cu", "3a", 0, 0, 0.2866], ["Cu", "3a", 0, 0, 0.6202], ["Zr", "3a", 0, 0, 0.8099], ["Zr", "9b", 0.1616, 0.8384, 0.3891], ["Zr", "9b", 0.1676, 0.8324, 0.8931], ["S", "3a", 0, 0, 0.1845], ["S", "3a", 0, 0, 0.4304], ["S", "3a", 0, 0, 0.6838], ["S", "3a", 0, 0, 0.9341], ["S", "9b", 0.1612, 0.8388, 0.7658], ["S", "9b", 0.1678, 0.8322, 0.2642], ["S", "9b", 0.1694, 0.8306, 0.0176], ["S", "9b", 0.1743, 0.8257, 0.5178]], "relaxed_in": "r²SCAN", "starting_structure": "a guess, made by putting other elements into another crystal's structure, and relaxing or resizing it with learned potentials"}, "ground_state": {"method": "r²SCAN", "program": "our DFT code", "energy_above_hull_meV_per_atom": 0, "magnetic_order": "none"}, "notes_on_the_results": {"notes": ["Charges from +1 to −1 were calculated, in a supercell of 81 atoms whose images lie 12.7 Å apart. There, at one mean-value k-point, away from Γ, VASP relaxed twelve defect structures with PBEsol, and then, with r²SCAN, the best at each charge that the defect held. A relaxation stops, often at its first step in the second functional, once it is predicted to gain under 4 meV more in the first or 8 meV in the second, and that gain is counted. One that runs out of steps may have up to 50 meV left. The size correction (after Kumagai and Oba) uses a static permittivity of 18 to 30 by axis, from our DFT code's perturbation theory with r²SCAN. That functional gives this crystal a direct gap of only 0.46 eV, so the permittivity is a rough one, from a coarse k-mesh that avoids the points of high symmetry. Of three sites it is on the one that is lowest at a charge of +1, by 0.01 and 0.50 eV in PBEsol. Its other charges were started only there, and on another site its levels may differ. Of the eight sites that S has, only three were calculated.", "VASP then ran HSE06 on two of the defect's structures and on the perfect cell, with the atoms held. Those are the states that were stable in r²SCAN or might become so, and the hybrid hasn't tested any other charge. The valence-band top is the perfect cell's highest level, moved by r²SCAN's step from its k-point to the true top, and the gap of 1.1 eV is HSE06's by our DFT code.", "As the Fermi level rises through the gap, the defect's charge goes from +1 to 0. (+1/0) is shallow: no deeper state of its electron was found, and a hydrogen-like model with a calculated band mass of 0.37 free-electron masses binds it by under 0.01 eV. No negative state was found to be stable in the gap.", "Counting from the valence-band top, the study from r²SCAN's energies, in the same gap, has (+1/0) shallow, under 0.01 eV from the conduction-band bottom by a hydrogen-like model.", "At a charge of +1, it has 2 Zr at 2.16 Å, where S had 2 Cu at 2.29 Å and 2 Zr at 2.53 Å (of which 2 Cu are now 3.37 to 3.49 Å away), and lies 0.6 Å off the site, and one Cu atom has moved 1.2 Å away from the defect's site.", "In HSE06 some of the charge is in a band at a charge of 0, so that state is left out.", "At a charge of −1 the extra electrons spread widely from each of the search's usual starting structures that settled in PBEsol, whose conduction band lies too low. So four distorted starting structures were relaxed again at a k-point where that band lies 0.13 eV higher. None gave a settled structure with those electrons localised in the gap. A DX centre isn't ruled out.", "These further numbers aren't settled. A state at a charge of 0 isn't counted, since some of the charge is in a band. If it is counted, then by HSE06's own states, at +1 and 0, (+1/0) lies 0.44 eV inside the conduction band. The energy of so spread an electron depends on the cell. At its one k-point, the perfect crystal's lowest empty level lies 0.43 eV above the conduction-band bottom, and the electron gains up to 0.08 eV by exchange with itself."], "on_the_method": {"known_error": "Twenty donors' levels were 0.13 eV from measured ones on average, but the eight deeper than 0.1 eV were 0.3 off and the worst 1.2."}}, "run_times": {"this_property": ["Our DFT code, r²SCAN single point (27 atoms, 25 k-points): 12 s on 4 vCPUs (AMD EPYC).", "Our DFT code, HSE06 single point (27 atoms, 32 k-points): 97 s on 32 vCPUs (Intel Xeon).", "Our DFT code, r²SCAN single point with band energies (27 atoms, 32 k-points, bands at 4 k-points): 12 s on 4 vCPUs (AMD EPYC).", "Our DFT code, r²SCAN DFPT permittivity and Born charges with their ground state (27 atoms, 25 k-points): 15 min on 16 vCPUs (AMD EPYC).", "Our DFT code, r²SCAN DFPT Γ-point phonons with their ground state (27 atoms, 25 k-points): 4.1 h on 16 vCPUs (Intel Xeon).", "pydefect, finite-size charge corrections, 12 runs: 2 to 4 s each on 4 vCPUs (AMD EPYC), summing to 34 s.", "Its runs, timed or not, include those on the perfect crystal, and the semilocal search for the defect's structures."]}}